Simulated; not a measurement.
{"formula": "W2C", "space_group": "Pnnm", "property": "surface energy and work function", "of": {"face": "(1 0 0)", "terminations": ["W, with W at 0.09 Å beneath it as cut", "C, with W at 1.13 Å beneath it as cut"]}, "method": {"name": "r²SCAN on a slab", "program": "dft", "known_error": "In our r²SCAN tests, work functions were 0.2 eV too low on average and up to 0.7 (37 faces of 16 crystals), and five elements' mean surface energies within 21% of measurement; compounds' are untested."}, "notes": ["The surface stress is rough: in our test on one face of a metal, it went from 0.8 to 1.9 N/m with the mesh and the thickness.", "The cut breaks 37.7 W–W (2.81 to 2.95 Å) and 18.8 W–C (2.11 to 2.12 Å) bonds per nm², for the two new faces together.", "The slab's two sides differ, so its energy and stress are their means, and any pair of numbers is in the order of the terminations.", "The slab is bare and stoichiometric. A learned potential (PET-OMat) chose its cut and starting positions, from which r²SCAN relaxed it, with its middle held. A reconstruction may have been missed, and no other thickness was tried.", "The values leave out spin–orbit coupling."], "caution": "The crystal's structure or ground state is in some doubt; see the notes after the results.", "structure": {"cell": {"a": 4.682, "b": 5.272, "c": 3.021}, "sites": [["W", "4g", 0.2405, 0.3414, 0], ["C", "2a", 0, 0, 0]], "relaxed_in": "r²SCAN", "starting_structure": "a calculated one from the Open Quantum Materials Database", "slab": {"atoms": 18, "thickness_A": 14.0, "surface_cell": {"a": 3.02, "b": 5.27, "gamma": 90.0}}}, "values": {"mean_surface_energy_J_per_m2": 3.4, "work_function_eV": [4.93, 5.46], "mean_tensile_surface_stress_averaged_over_directions_N_per_m": 1.8, "outer_atoms_move_out_from_slab_middle_A": [{"W": -0.15}, {"C": -0.19}]}, "measured": ["Measured on W2C (phase not stated): work function 4.58 eV (thermionic emission).", "Measured on W2C (phase not stated): work function 4.58 eV (Richardson constant 190 A/cm2K2).", "Measured on W2C (phase not stated): work function 3.85 eV (polycrystal, carburised W wire, phase presumed W2C, Richardson constant A = 0.35 A/cm2/K2, thermionic emission)."], "ground_state": {"method": "r²SCAN", "program": "dft", "energy_above_hull_meV_per_atom": 116, "magnetic_order": "none"}, "notes_on_the_results": {"notes": ["Another cut of this face gives 3.07 J/m².", "The remaining notes are on the crystal's structure and ground state.", "Another structure of this formula, one from the Materials Project in space group Pbcn, lies 6 meV per atom below the crystal."]}, "run_times": {"this_property": ["The learned potential PET-OMat, first guess at the structure, which DFT may not use (6 atoms): 7 s on 4 vCPUs (Intel Xeon).", "The learned potential PET-OMat, screening and relaxations of candidate slabs, 3 runs (at most 112 atoms): from 33 s (1 face) to 4.2 min (14 faces) on 16 vCPUs (AMD EPYC), summing to 5.5 min.", "r²SCAN relaxation in a fixed cell, 4 runs (cell with vacuum): from 20 s (18 atoms, 96 k-points, 6 steps) to 37 s (36 atoms, 36 k-points, 8 steps) on 16 vCPUs (AMD EPYC), summing to 1.9 min.", "r²SCAN single point, 8 runs: from 8 s (6 atoms, 2,808 k-points) to 37 s (36 atoms, 81 k-points, cell with vacuum) on 16 vCPUs (AMD EPYC), summing to 2.7 min.", "Together these used 2.7 vCPU-hours.", "These runs were for 4 cuts of its faces together."]}}